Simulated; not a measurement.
{"title": "The residual resistivity of W2N (fcc metal with ordered N in half of its octahedral holes) with Al on sites of W, 6.2 for each 100 of all its sites, which is 9% of its W sites", "composition, at.%": {"W": 60.4, "N": 33.3, "Al": 6.2}, "the perfect crystal": "W2N (fcc metal with ordered N in half of its octahedral holes), I4_1/amd (141)", "series": ["The residual resistivity of W2N (fcc metal with ordered N in half of its octahedral holes) with Al on sites of W", "The residual resistivity of W2N (fcc metal with ordered N in half of its octahedral holes) with defects, about 6 for each 100 of all the crystal's sites", "The residual resistivity of nitrides with Al on sites of the other element, about 6 for each 100 of all the crystal's sites"], "method": "The Kubo–Greenwood formula, summed by our own script on the levels and velocities of plane-wave PAW DFT in VASP 6.6.1, in r²SCAN, PBEsol and LDA, all on structures that PBEsol relaxed at 520 eV on 2×2×2 k-points. Each method has one self-consistent run on each cell, on 8 other inequivalent k-points, at 400 eV, with a Gaussian smearing of 0.1 eV and the PBE PAW datasets N, Al and W. The runs have no spin, and no moments were tried. A periodic cell conducts perfectly by itself, so each one's conductivity, as a mean over directions, was summed with an added scattering rate η of 0.1 to 0.5 eV (a Lorentzian's half width), and fitted to 1/(ρ + aη) + cη. The result is the cells' mean ρ, and the extrapolation is our own. The atoms are at rest, so it leaves out phonons, as well as grain boundaries, surfaces, spin–orbit coupling and localisation beyond the cell.", "structures found by": "Three supercells of different shapes each had 128 W and 64 N sites. In each, 12 random W atoms were replaced by Al. Each cell was shaken and relaxed on the learned potential PET-MAD, and PBEsol then relaxed its atoms and its cell. The disorder is frozen in, and wasn't annealed. We didn't calculate whether the crystal would hold so much, or would hold it in this form, so a real film may instead have other defects, clusters or a second phase.", "our tests": "We compared about 680 of our results with about 3 defects for each 100 sites, in PBEsol, with the dilute limit by another method and program, which they needn't match exactly. In hosts with ample carriers, about 530 defects with no spin gave a median of 0.99 times that limit, with four fifths between 0.78 and 1.22 times, and all between 0.3 and 2.5. Another 70 weak scatterers, whose limit is under 5 µΩ·cm, gave 0.8 to 2.3 times, and 34 that were run with spin 0.2 to 1.9. In semimetals and other hosts with few carriers, 46 gave 0.1 to 3.3 times. That leaves out the cases that we call unresolved and ten whose guests lay in another place, and no larger amount was compared. The functionals share these errors, so their spread is no bound on them.", "lab check": "This method narrowly passed its lab check on crystals. r²SCAN (or PBEsol, for three with moments) was off by a factor of 1.32 on average, where our limit for passing is 1.35, against the measured residual resistivities of 21 crystals with 2 to 26% of vacancies or solutes. It gave 0.6 to 1.3 times the measured value, but 3.5 times for one nitride whose perfect crystal is unstable. It put in the right order all ten pairs that differ only in amount, and whose measured values differ by over 20%. None had interstitials or exchanged atoms, and none was of NiAl, TiN, Ru, Mo, Rh or Ir.", "doubts": ["Some of these results are doubtful; see the notes after them."], "results": {"r²SCAN": {"the residual resistivity, in µΩ·cm": 96.4, "the same from each cell alone, µΩ·cm": [92.8, 95.0, 101], "the same from η of 0.2 to 0.6 eV, µΩ·cm": 98.1, "the same for the perfect crystal, which should give zero, µΩ·cm": 2.6, "states at the Fermi level, per eV and atom": 0.43, "the perfect crystal's states there": 0.56}, "PBEsol": {"the residual resistivity, in µΩ·cm": 93.8, "the same from each cell alone, µΩ·cm": [90.7, 90.9, 99.7], "the same from η of 0.2 to 0.6 eV, µΩ·cm": 95.3, "the same for the perfect crystal, which should give zero, µΩ·cm": 2.8, "states at the Fermi level, per eV and atom": 0.45, "the perfect crystal's states there": 0.6}, "LDA": {"the residual resistivity, in µΩ·cm": 93.6, "the same from each cell alone, µΩ·cm": [90.5, 90.6, 99.7], "the same from η of 0.2 to 0.6 eV, µΩ·cm": 95.0, "the same for the perfect crystal, which should give zero, µΩ·cm": 2.8, "states at the Fermi level, per eV and atom": 0.45, "the perfect crystal's states there": 0.6}}, "the methods' range, as % of their mean": 3, "the resistivity over the number of defects for each 100 of all the sites, µΩ·cm": {"r²SCAN": 15, "PBEsol": 15, "LDA": 15}, "each element's rough share of the states at the Fermi level within the atoms' spheres, in r²SCAN, %": {"W": 92, "N": 8, "Al": 0}, "the relaxed cells, in PBEsol": {"density, g/cm³": 16.6, "the perfect crystal's density, g/cm³": 17.8, "swelling over the perfect crystal with as many sites, % by volume (unsure by 0.5 points or more)": -0.7, "the largest principal strain of any cell against the perfect crystal, at equal volumes, % (unsure by up to 2 points)": 1.0, "rms move of the atoms from their sites, Å": 0.06, "shortest and typical distance from an atom of the first element to the nearest of the second, Å": {"Al–Al": [2.77, 3.28], "Al–N": [1.96, 2.01], "Al–W": [2.62, 2.68], "N–N": [2.75, 2.82], "N–W": [2.05, 2.09], "W–W": [2.6, 2.7]}}, "the first cell": {"vectors, Å": [[-6.368, -10.61, -3.923], [10.603, -6.366, -3.907], [2.135, -6.375, 11.775]], "atoms, Å": [["N", 2.1, -14.85, -3.92], ["N", 2.11, -12.74, -1.97], ["N", 2.13, -19.07, 3.84], ["N", 2.16, -16.96, 5.87], ["N", 4.25, -16.98, 0.02], ["N", 4.22, -14.88, 2.05], ["N", 6.32, -14.88, -3.89], ["N", 6.35, -12.74, -1.8], ["N", 6.38, -19.1, 4.0], ["N", 6.4, -16.98, 5.88], ["N", -4.26, -12.75, 0.01], ["N", 6.34, -16.98, -1.9], ["N", -2.12, -10.64, -3.89], ["N", -2.12, -8.49, -2.06], ["N", -2.09, -14.84, 3.92], ["N", -2.12, -12.77, 5.82], ["N", -0.02, -12.7, 0.06], ["N", 0.0, -10.6, 1.91], ["N", 2.11, -10.61, -3.91], ["N", 2.11, -8.49, -1.9], ["N", 2.16, -14.84, 3.97], ["N", 2.13, -12.73, 5.86], ["N", 4.23, -12.73, -0.01], ["N", 4.24, -10.63, 1.98], ["N", 6.36, -10.62, -3.9], ["N", 6.36, -8.5, -2.07], ["N", 6.38, -14.86, 3.97], ["N", 6.39, -12.74, 5.9], ["N", 8.51, -12.73, 0.01], ["N", 8.49, -10.62, 2.11], ["N", -2.12, -10.62, 4.03], ["N", 8.49, -14.89, 2.01], ["N", -0.01, -8.5, -0.02], ["N", -0.02, -6.36, 2.01], ["N", 0.01, -12.71, 7.92], ["N", 0.01, -10.64, 9.8], ["N", 2.13, -10.62, 3.93], ["N", 2.16, -8.5, 5.95], ["N", 4.23, -8.49, -0.03], ["N", 4.24, -6.37, 1.93], ["N", 4.25, -12.73, 7.88], ["N", 2.11, -4.27, -1.9], ["N", 6.39, -10.63, 3.95], ["N", 6.43, -8.5, 5.9], ["N", 8.49, -8.47, 0.03], ["N", 2.12, -17.0, -1.99], ["N", 8.5, -12.71, 7.84], ["N", 6.37, -4.25, -1.9], ["N", 10.59, -10.61, 3.94], ["N", 4.23, -19.11, 1.97], ["N", 0.01, -4.23, 0.03], ["N", -0.01, -2.14, 1.96], ["N", 0.01, -8.47, 7.77], ["N", 10.64, -12.73, 5.87], ["N", 2.14, -6.32, 3.79], ["N", 2.13, -4.25, 5.74], ["N", 4.23, -4.27, 0.05], ["N", -2.13, -12.74, -1.95], ["N", 4.22, -8.47, 7.89], ["N", -2.1, -17.0, 5.9], ["N", 6.38, -6.4, 3.95], ["N", -0.03, -14.86, 1.89], ["N", 2.15, -6.38, 11.66], ["N", 4.25, -14.83, -5.83], ["Al", -0.04, -10.61, -0.13], ["Al", -0.01, -14.88, 7.7], ["Al", 6.37, -12.73, 0.2], ["Al", 6.39, -8.48, -4.08], ["Al", -2.09, -10.59, 6.03], ["Al", 0.01, -8.52, 5.75], ["Al", 2.13, -6.39, 1.81], ["Al", 8.5, -10.67, 4.09], ["Al", 2.13, -19.06, 1.84], ["Al", 2.12, -4.27, 3.73], ["Al", 2.12, -6.34, 9.63], ["Al", 0.02, -14.83, -0.12], ["W", 2.11, -14.88, -1.81], ["W", 4.22, -14.87, -3.73], ["W", 4.18, -14.84, -0.05], ["W", 2.09, -14.83, 1.85], ["W", 2.12, -19.12, 5.94], ["W", 4.28, -19.09, 4.05], ["W", 2.1, -12.73, -4.06], ["W", 0.0, -12.75, -2.06], ["W", 4.29, -16.98, 2.1], ["W", 6.38, -17.04, 0.2], ["W", 6.39, -16.97, 3.77], ["W", 4.28, -16.96, 5.76], ["W", 6.39, -14.84, -1.76], ["W", -2.15, -8.45, 0.07], ["W", -2.08, -8.47, 3.84], ["W", 6.37, -14.84, 1.85], ["W", 4.26, -12.74, -5.69], ["W", -2.1, -12.66, 7.93], ["W", 6.38, -12.74, -3.91], ["W", 4.23, -12.74, -2.08], ["W", -4.28, -12.74, 2.08], ["W", -2.13, -12.66, 0.15], ["W", -2.14, -12.74, 3.76], ["W", 6.37, -19.18, 1.9], ["W", -2.16, -10.6, -1.81], ["W", -0.01, -10.71, -3.8], ["W", -2.12, -10.56, 1.91], ["W", -2.09, -14.87, 6.03], ["W", 0.01, -14.89, 4.01], ["W", -4.22, -8.47, -2.12], ["W", 0.01, -12.72, 2.1], ["W", 2.11, -12.71, 0.13], ["W", 2.14, -12.73, 3.78], ["W", -0.01, -12.81, 5.8], ["W", 2.1, -10.58, -1.81], ["W", 4.23, -10.67, -3.78], ["W", 4.17, -10.61, -0.1], ["W", 2.09, -10.63, 1.84], ["W", 2.13, -14.86, 6.08], ["W", 4.25, -14.83, 4.14], ["W", 4.26, -14.85, 7.78], ["W", -0.03, -8.46, -2.17], ["W", 4.26, -12.76, 2.09], ["W", 6.33, -12.74, 3.8], ["W", 4.25, -12.7, 5.8], ["W", 6.35, -10.64, -1.8], ["W", 8.49, -10.68, -3.77], ["W", 8.49, -10.63, -0.01], ["W", 6.36, -10.59, 1.85], ["W", 6.38, -14.85, 6.08], ["W", 8.5, -14.84, 4.08], ["W", 4.27, -8.5, -2.14], ["W", 8.47, -12.74, 2.14], ["W", 0.01, -6.42, 4.1], ["W", 10.62, -12.73, 3.7], ["W", 8.52, -12.77, 5.72], ["W", 0.0, -10.66, 4.05], ["W", 0.05, -10.62, 7.67], ["W", 8.51, -16.96, 5.76], ["W", -0.04, -8.48, 2.08], ["W", 2.11, -8.52, 0.19], ["W", 2.15, -8.47, 3.81], ["W", -2.09, -6.38, -1.79], ["W", 2.11, -12.71, 7.96], ["W", -0.04, -6.39, -0.1], ["W", 8.48, -12.73, -2.06], ["W", 2.19, -10.58, 6.02], ["W", 4.26, -10.62, 4.06], ["W", 4.25, -10.62, 7.77], ["W", 2.1, -10.63, 9.71], ["W", 4.31, -8.51, 2.07], ["W", 6.39, -8.45, 0.04], ["W", 6.31, -8.51, 3.79], ["W", 4.27, -8.53, 5.8], ["W", 2.08, -6.38, -1.8], ["W", 6.37, -12.7, 8.0], ["W", 4.26, -6.38, -0.17], ["W", 6.31, -10.62, 6.07], ["W", 8.54, -10.59, 7.75], ["W", 4.25, -4.21, -2.06], ["W", 8.48, -8.54, 2.15], ["W", 10.59, -8.42, 0.15], ["W", 4.28, -19.1, -0.14], ["W", 6.34, -6.35, -1.86], ["W", 10.61, -12.72, 7.97], ["W", 8.49, -6.37, -0.16], ["W", 6.36, -6.39, 1.84], ["W", 10.68, -10.63, 6.06], ["W", -4.23, -14.83, 3.94], ["W", 6.34, -21.27, 3.84], ["W", 2.12, -14.84, -6.02], ["W", -0.09, -4.25, 2.13], ["W", 2.13, -4.22, 0.22], ["W", 10.64, -10.59, 1.85], ["W", 10.6, -14.86, 5.99], ["W", 2.11, -8.51, 8.04], ["W", 0.04, -2.1, -0.14], ["W", 8.45, -8.53, -2.09], ["W", 2.19, -6.41, 5.9], ["W", 4.26, -6.47, 4.01], ["W", 4.27, -6.36, 7.72], ["W", 4.32, -4.24, 2.18], ["W", -0.02, -14.84, -3.73], ["W", -2.14, -14.89, 1.8], ["W", 4.31, -8.51, 9.97], ["W", 6.36, -8.44, 7.98], ["W", -2.11, -12.74, -4.04], ["W", -4.25, -12.69, -2.08], ["W", -0.06, -16.98, 2.1], ["W", 2.12, -16.97, 0.12], ["W", 2.11, -16.98, 3.76], ["W", 0.02, -17.0, 5.76], ["W", 4.26, -16.97, -5.83], ["W", -4.23, -10.67, -3.79], ["W", -4.26, -10.61, -0.1], ["W", 4.23, -16.97, -2.06]]}, "notes_on_the_results": {"doubts": ["In our other runs this crystal has imaginary harmonic phonons in PBEsol, though those hadn't converged with their meshes, and the perfect supercell's atoms moved little here. "]}, "run_times": ["relaxations with the learned potential PET-MAD, and not DFT, 4 runs (192 atoms): 15 to 28 s each on 4 vCPUs (AMD EPYC, Intel Xeon).", "PBEsol relaxation, in VASP, 4 runs (192 atoms): 2,531 to 4,270 s each on 32 vCPUs (AMD EPYC, Intel Xeon).", "r²SCAN single point with optical matrix elements, in VASP, 6 runs (192 atoms): 1,267 to 2,341 s each on 32 vCPUs (AMD EPYC).", "PBEsol single point with optical matrix elements, in VASP, 6 runs (192 atoms): 810 to 1,824 s each on 32 vCPUs (AMD EPYC, Intel Xeon).", "LDA single point with optical matrix elements, in VASP, 6 runs (192 atoms): 734 to 1,587 s each on 32 vCPUs (AMD EPYC, Intel Xeon)."]}